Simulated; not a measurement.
{"formula": "Co3Se2S2", "space_group": "C2/m", "property": "Bader charges", "method": {"name": "r²SCAN, with Bader's analysis of the density", "program": "our DFT code", "known_error": "In our tests on over 100 crystals, our DFT code's and VASP's mean charges of an element differed by 0.01 e in the median, and by about 0.3 e at most, in perchlorates, where our DFT code's match a calculation with all the electrons."}, "notes": ["Sites are numbered by element in the order of the structure's list, and are given only where an element's atoms differ by 0.05 e or more.", "A Bader charge is not an oxidation state: in a salt it's usually smaller, and in an alloy it also counts how the atoms share the space.", "Our own script averages the atoms' charges, and gives any maximum of the density on a bond between two like atoms of a non-metal or metalloid to those atoms.", "Electrons between the atoms, as in an electride, count as an atom's unless the density has a maximum there.", "The remaining notes are on the crystal's structure and ground state.", "r²SCAN can give a metal moments that are too large, or that the real one lacks, and can choose the wrong order."], "caution": "The crystal's structure or ground state is in some doubt; see the notes after the results.", "values": {"mean_charges_e": {"Co": 0.73, "Se": -0.51, "S": -0.59}, "charges_of_unlike_sites_e": {"Co1": 0.83, "Co2": 0.69}, "mean_basin_volumes_Å3": {"Co": 9.9, "Se": 21.4, "S": 19.4}}, "structure": {"cell": {"a": 11.864, "b": 3.479, "c": 5.986, "beta": 115.72}, "sites": [["Co", "2a", 0, 0, 0], ["Co", "4i", 0.2579, 0, 0.2373], ["Se", "4i", 0.365, 0, 0.689], ["S", "4i", 0.1409, 0, 0.8278]], "relaxed_in": "r²SCAN", "starting_structure": "a calculated one from the Alexandria database"}, "ground_state": {"method": "r²SCAN", "program": "our DFT code", "energy_above_hull_meV_per_atom": 52, "magnetic_order": "antiferromagnetic"}, "notes_on_the_results": {"notes": ["The remaining notes are on the crystal's structure and ground state.", "The ground state's bands, in r²SCAN, touch or overlap only slightly, and that functional can close a real gap."]}, "run_times": {"this_property": ["Our DFT code, r²SCAN single point with Bader charges (14 atoms, 480 k-points, spin-polarised): 55 s on 16 vCPUs (AMD EPYC)."]}}